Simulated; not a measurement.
{"material": "amorphous Sn₀.₆Si₀.₄O₂ on GaN", "family": "amorphous insulators on GaN and silicon carbide", "design": {"channel": "GaN", "host": "Sn", "guest": "Si", "share": 0.4, "nitrogen": 0}, "what": "one periodic stack of amorphous Sn₀.₆Si₀.₄O₂ and GaN(0001), with two interfaces", "formula": "Ga120Sn24H18N120O89Si16", "method": "Quenched from the melt with the learned potential PET-MAD, and partly relaxed in r²SCAN with the channel's inner planes held. The barriers use this stack's line-up, HSE06 edges for the channel, and dielectric-dependent PBE0 edges for the vibrating glass. The channel is two mirrored halves, whose backs are capped with hydrogen and face each other across a gap.", "check_against_measurements": {"summary": "Barriers for holes were compared with 18 photoemission values from three groups, mostly of simple oxides on GaN. A change of insulator within one group's values was 0.63 eV off, against 1.03 eV for predicting no change, but among the metal oxides alone it was hardly better than predicting no change. Barriers for electrons failed the same check (1.6 eV off, no better than no change), and oxynitrides, the interface's own dipole and the other properties are unchecked.", "properties": {"barrier for holes": {"bar": "missed, with an error in a change of 0.63 eV, where 0.5 was allowed and predicting no change gives 1.03", "least_change_taken_as_resolved": "0.65 eV"}}, "failed": {"barrier for electrons": "an error in a change of 1.63 eV, against a bar of 0.50 and 1.60 for predicting no change"}}, "known_limit": "Against 12 measured cases on GaN and SiC, ten of this method's conduction edges were within about 0.8 eV, as often high as low. MgO's was about 3 eV too low, and that of an oxide of Al and Ti 1.5 eV too high. So a change in the barrier for electrons between insulators was no better than predicting none.", "caveats": ["By our own rule, a cell is partly crystallised if its cations' strongest Bragg peak is over half a perfect crystal's. Glassy ones have 0.15 to 0.4 of it, and some lie between.", "The hybrid's gaps of these glasses can miss those of real films by about 2 eV either way. Silica's is 9.9 eV against a measured 8.9 (Afanas'ev and Stesmans, 2000), and MgO's barriers on GaN are 2.3 eV for holes and 0.1 for electrons, against a measured 1.2 and 2.8 (Supardan and colleagues, 2019)."], "quench_ps": 13.8, "partly_crystallised": false, "strongest_bragg_peak_of_the_cations": 0.25, "barriers_ev": {"electrons": -0.191, "holes": 1.821}, "r2scan_gap_at_one_k_point_ev": 1.522, "largest_force_left_ev_angstrom": 0.074, "structure_from_learned_potential": {"lattice_angstrom": [[9.567, 5.524, 0.0], [-9.567, 5.524, 0.0], [0.0, 0.0, 49.342]], "sites_fractional": [["Ga", 0.0013, 0.5051, 0.5721], ["Ga", 0.1581, 0.8233, 0.5693], ["Ga", 0.004, 0.9973, 0.5673], ["Ga", 0.1681, 0.3391, 0.5679], ["Ga", 0.3361, 0.6726, 0.5702], ["Ga", 0.3315, 0.1701, 0.5688], ["Ga", 0.5021, 0.5057, 0.5688], ["Ga", 0.6689, 0.8374, 0.5682], ["Ga", 0.5055, 0.0083, 0.569], ["Ga", 0.6686, 0.339, 0.5692], ["Ga", 0.8357, 0.6679, 0.5678], ["Ga", 0.8433, 0.1714, 0.5683], ["N", 0.1688, 0.6625, 0.5551], ["N", 0.3313, 0.9995, 0.5582], ["N", 0.1672, 0.1697, 0.5553], ["N", 0.3387, 0.5075, 0.5558], ["N", 0.5038, 0.8416, 0.556], ["N", 0.4987, 0.3355, 0.556], ["N", 0.6681, 0.6703, 0.5555], ["N", 0.8374, 0.0004, 0.5557], ["N", 0.6721, 0.1724, 0.5564], ["N", 0.8337, 0.5007, 0.5558], ["N", 0.9991, 0.8305, 0.5536], ["N", 0.0039, 0.3398, 0.555], ["Ga", 0.1663, 0.6647, 0.5165], ["Ga", 0.3323, 0.9991, 0.517], ["Ga", 0.1666, 0.1674, 0.516], ["Ga", 0.3341, 0.5016, 0.5165], ["Ga", 0.4999, 0.8338, 0.5164], ["Ga", 0.5, 0.334, 0.5164], ["Ga", 0.667, 0.667, 0.5162], ["Ga", 0.834, 1.0, 0.5162], ["Ga", 0.6679, 0.1678, 0.5165], ["Ga", 0.8344, 0.5, 0.5166], ["Ga", 0.9998, 0.8324, 0.5153], ["Ga", 0.0009, 0.3353, 0.5163], ["N", 0.0, 0.5, 0.503], ["N", 0.1667, 0.8333, 0.503], ["N", 0.0, 0.0, 0.503], ["N", 0.1667, 0.3333, 0.503], ["N", 0.3333, 0.6667, 0.503], ["N", 0.3333, 0.1667, 0.503], ["N", 0.5, 0.5, 0.503], ["N", 0.6667, 0.8333, 0.503], ["N", 0.5, 0.0, 0.503], ["N", 0.6667, 0.3333, 0.503], ["N", 0.8333, 0.6667, 0.503], ["N", 0.8333, 0.1667, 0.503], ["Ga", 0.0, 0.5, 0.4634], ["Ga", 0.1667, 0.8333, 0.4634], ["Ga", 0.0, 0.0, 0.4634], ["Ga", 0.1667, 0.3333, 0.4634], ["Ga", 0.3333, 0.6667, 0.4634], ["Ga", 0.3333, 0.1667, 0.4634], ["Ga", 0.5, 0.5, 0.4634], ["Ga", 0.6667, 0.8333, 0.4634], ["Ga", 0.5, 0.0, 0.4634], ["Ga", 0.6667, 0.3333, 0.4634], ["Ga", 0.8333, 0.6667, 0.4634], ["Ga", 0.8333, 0.1667, 0.4634], ["N", 0.1667, 0.6667, 0.4504], ["N", 0.3333, 1.0, 0.4504], ["N", 0.1667, 0.1667, 0.4504], ["N", 0.3333, 0.5, 0.4504], ["N", 0.5, 0.8333, 0.4504], ["N", 0.5, 0.3333, 0.4504], ["N", 0.6667, 0.6667, 0.4504], ["N", 0.8333, 1.0, 0.4504], ["N", 0.6667, 0.1667, 0.4504], ["N", 0.8333, 0.5, 0.4504], ["N", 0.0, 0.8333, 0.4504], ["N", 1.0, 0.3333, 0.4504], ["Ga", 0.1667, 0.6667, 0.4107], ["Ga", 0.3333, 1.0, 0.4107], ["Ga", 0.1667, 0.1667, 0.4107], ["Ga", 0.3333, 0.5, 0.4107], ["Ga", 0.5, 0.8333, 0.4107], ["Ga", 0.5, 0.3333, 0.4107], ["Ga", 0.6667, 0.6667, 0.4107], ["Ga", 0.8333, 1.0, 0.4107], ["Ga", 0.6667, 0.1667, 0.4107], ["Ga", 0.8333, 0.5, 0.4107], ["Ga", 0.0, 0.8333, 0.4107], ["Ga", 1.0, 0.3333, 0.4107], ["N", 0.0, 0.5, 0.3978], ["N", 0.1667, 0.8333, 0.3978], ["N", 0.0, 0.0, 0.3978], ["N", 0.1667, 0.3333, 0.3978], ["N", 0.3333, 0.6667, 0.3978], ["N", 0.3333, 0.1667, 0.3978], ["N", 0.5, 0.5, 0.3978], ["N", 0.6667, 0.8333, 0.3978], ["N", 0.5, 0.0, 0.3978], ["N", 0.6667, 0.3333, 0.3978], ["N", 0.8333, 0.6667, 0.3978], ["N", 0.8333, 0.1667, 0.3978], ["Ga", 0.0, 0.5, 0.3581], ["Ga", 0.1667, 0.8333, 0.3581], ["Ga", 0.0, 0.0, 0.3581], ["Ga", 0.1667, 0.3333, 0.3581], ["Ga", 0.3333, 0.6667, 0.3581], ["Ga", 0.3333, 0.1667, 0.3581], ["Ga", 0.5, 0.5, 0.3581], ["Ga", 0.6667, 0.8333, 0.3581], ["Ga", 0.5, 0.0, 0.3581], ["Ga", 0.6667, 0.3333, 0.3581], ["Ga", 0.8333, 0.6667, 0.3581], ["Ga", 0.8333, 0.1667, 0.3581], ["N", 0.1667, 0.6667, 0.3451], ["N", 0.3333, 1.0, 0.3451], ["N", 0.1667, 0.1667, 0.3451], ["N", 0.3333, 0.5, 0.3451], ["N", 0.5, 0.8333, 0.3451], ["N", 0.5, 0.3333, 0.3451], ["N", 0.6667, 0.6667, 0.3451], ["N", 0.8333, 1.0, 0.3451], ["N", 0.6667, 0.1667, 0.3451], ["N", 0.8333, 0.5, 0.3451], ["N", 0.0, 0.8333, 0.3451], ["N", 1.0, 0.3333, 0.3451], ["H", 0.3333, 1.0, 0.3244], ["H", 0.1667, 0.1667, 0.3244], ["H", 0.3333, 0.5, 0.3244], ["H", 0.5, 0.8333, 0.3244], ["H", 0.6667, 0.6667, 0.3244], ["H", 0.6667, 0.1667, 0.3244], ["H", 0.8333, 0.5, 0.3244], ["H", 0.0, 0.8333, 0.3244], ["H", 1.0, 0.3333, 0.3244], ["Ga", 0.997, 0.4956, 0.9999], ["Ga", 0.1672, 0.8265, 0.9992], ["Ga", 0.9965, 0.9985, 0.9987], ["Ga", 0.1711, 0.3352, 0.9998], ["Ga", 0.3302, 0.665, 0.0005], ["Ga", 0.3343, 0.1611, 0.9967], ["Ga", 0.5008, 0.5018, 0.0004], ["Ga", 0.6652, 0.8288, 0.0014], ["Ga", 0.503, 0.0064, 0.0016], ["Ga", 0.6686, 0.3328, 0.9981], ["Ga", 0.8348, 0.6648, 0.0017], ["Ga", 0.8361, 0.1679, 0.9998], ["N", 0.1644, 0.6612, 0.0136], ["N", 0.3295, 0.9977, 0.0129], ["N", 0.169, 0.1645, 0.0112], ["N", 0.3357, 0.5025, 0.0134], ["N", 0.497, 0.8342, 0.0125], ["N", 0.498, 0.3303, 0.0106], ["N", 0.6651, 0.6638, 0.0145], ["N", 0.832, 0.9989, 0.0129], ["N", 0.6754, 0.1722, 0.014], ["N", 0.8334, 0.4978, 0.0141], ["N", 0.0054, 0.8372, 0.0123], ["N", 0.0036, 0.3297, 0.0131], ["Ga", 0.166, 0.6658, 0.0526], ["Ga", 0.332, 1.0, 0.0522], ["Ga", 0.1675, 0.1661, 0.0515], ["Ga", 0.3337, 0.5004, 0.0527], ["Ga", 0.4994, 0.8335, 0.0525], ["Ga", 0.4999, 0.3322, 0.0514], ["Ga", 0.6665, 0.666, 0.0531], ["Ga", 0.8338, 0.0005, 0.0524], ["Ga", 0.6689, 0.1686, 0.0528], ["Ga", 0.8334, 0.4993, 0.0527], ["Ga", 0.0015, 0.8345, 0.052], ["Ga", 0.0005, 0.3329, 0.0524], ["N", 0.0, 0.5, 0.0656], ["N", 0.1667, 0.8333, 0.0656], ["N", 0.0, 0.0, 0.0656], ["N", 0.1667, 0.3333, 0.0656], ["N", 0.3333, 0.6667, 0.0656], ["N", 0.3333, 0.1667, 0.0656], ["N", 0.5, 0.5, 0.0656], ["N", 0.6667, 0.8333, 0.0656], ["N", 0.5, 0.0, 0.0656], ["N", 0.6667, 0.3333, 0.0656], ["N", 0.8333, 0.6667, 0.0656], ["N", 0.8333, 0.1667, 0.0656], ["Ga", 0.0, 0.5, 0.1053], ["Ga", 0.1667, 0.8333, 0.1053], ["Ga", 0.0, 0.0, 0.1053], ["Ga", 0.1667, 0.3333, 0.1053], ["Ga", 0.3333, 0.6667, 0.1053], ["Ga", 0.3333, 0.1667, 0.1053], ["Ga", 0.5, 0.5, 0.1053], ["Ga", 0.6667, 0.8333, 0.1053], ["Ga", 0.5, 0.0, 0.1053], ["Ga", 0.6667, 0.3333, 0.1053], ["Ga", 0.8333, 0.6667, 0.1053], ["Ga", 0.8333, 0.1667, 0.1053], ["N", 0.1667, 0.6667, 0.1182], ["N", 0.3333, 1.0, 0.1182], ["N", 0.1667, 0.1667, 0.1182], ["N", 0.3333, 0.5, 0.1182], ["N", 0.5, 0.8333, 0.1182], ["N", 0.5, 0.3333, 0.1182], ["N", 0.6667, 0.6667, 0.1182], ["N", 0.8333, 1.0, 0.1182], ["N", 0.6667, 0.1667, 0.1182], ["N", 0.8333, 0.5, 0.1182], ["N", 0.0, 0.8333, 0.1182], ["N", 1.0, 0.3333, 0.1182], ["Ga", 0.1667, 0.6667, 0.1579], ["Ga", 0.3333, 1.0, 0.1579], ["Ga", 0.1667, 0.1667, 0.1579], ["Ga", 0.3333, 0.5, 0.1579], ["Ga", 0.5, 0.8333, 0.1579], ["Ga", 0.5, 0.3333, 0.1579], ["Ga", 0.6667, 0.6667, 0.1579], ["Ga", 0.8333, 1.0, 0.1579], ["Ga", 0.6667, 0.1667, 0.1579], ["Ga", 0.8333, 0.5, 0.1579], ["Ga", 0.0, 0.8333, 0.1579], ["Ga", 1.0, 0.3333, 0.1579], ["N", 0.0, 0.5, 0.1709], ["N", 0.1667, 0.8333, 0.1709], ["N", 0.0, 0.0, 0.1709], ["N", 0.1667, 0.3333, 0.1709], ["N", 0.3333, 0.6667, 0.1709], ["N", 0.3333, 0.1667, 0.1709], ["N", 0.5, 0.5, 0.1709], ["N", 0.6667, 0.8333, 0.1709], ["N", 0.5, 0.0, 0.1709], ["N", 0.6667, 0.3333, 0.1709], ["N", 0.8333, 0.6667, 0.1709], ["N", 0.8333, 0.1667, 0.1709], ["Ga", 0.0, 0.5, 0.2105], ["Ga", 0.1667, 0.8333, 0.2105], ["Ga", 0.0, 0.0, 0.2105], ["Ga", 0.1667, 0.3333, 0.2105], ["Ga", 0.3333, 0.6667, 0.2105], ["Ga", 0.3333, 0.1667, 0.2105], ["Ga", 0.5, 0.5, 0.2105], ["Ga", 0.6667, 0.8333, 0.2105], ["Ga", 0.5, 0.0, 0.2105], ["Ga", 0.6667, 0.3333, 0.2105], ["Ga", 0.8333, 0.6667, 0.2105], ["Ga", 0.8333, 0.1667, 0.2105], ["N", 0.1667, 0.6667, 0.2235], ["N", 0.3333, 1.0, 0.2235], ["N", 0.1667, 0.1667, 0.2235], ["N", 0.3333, 0.5, 0.2235], ["N", 0.5, 0.8333, 0.2235], ["N", 0.5, 0.3333, 0.2235], ["N", 0.6667, 0.6667, 0.2235], ["N", 0.8333, 1.0, 0.2235], ["N", 0.6667, 0.1667, 0.2235], ["N", 0.8333, 0.5, 0.2235], ["N", 0.0, 0.8333, 0.2235], ["N", 1.0, 0.3333, 0.2235], ["H", 0.3333, 1.0, 0.2442], ["H", 0.1667, 0.1667, 0.2442], ["H", 0.3333, 0.5, 0.2442], ["H", 0.5, 0.8333, 0.2442], ["H", 0.6667, 0.6667, 0.2442], ["H", 0.6667, 0.1667, 0.2442], ["H", 0.8333, 0.5, 0.2442], ["H", 0.0, 0.8333, 0.2442], ["H", 1.0, 0.3333, 0.2442], ["Sn", 0.6218, 0.7945, 0.6923], ["O", 0.4562, 0.1208, 0.7096], ["Si", 0.2657, 0.744, 0.9413], ["O", 0.7117, 0.8001, 0.8204], ["O", 0.8213, 0.6548, 0.6049], ["Sn", 0.3449, 0.0082, 0.6742], ["O", 0.8442, 0.3407, 0.7216], ["Sn", 0.0239, 0.1362, 0.8776], ["O", 0.1933, 0.5797, 0.6956], ["O", 0.009, 0.166, 0.9198], ["O", 0.842, 0.1769, 0.9604], ["Sn", 0.4986, 0.8463, 0.6282], ["O", 0.5741, 0.7504, 0.6537], ["O", 0.653, 0.8244, 0.9654], ["O", 0.1936, 0.2671, 0.7856], ["Si", 0.6505, 0.2748, 0.7978], ["O", 0.1416, 0.3386, 0.8726], ["O", 0.3132, 0.3858, 0.65], ["O", 0.2613, 0.1331, 0.6802], ["O", 0.275, 0.0329, 0.7973], ["O", 0.318, 0.4291, 0.9187], ["O", 0.9964, 0.622, 0.7132], ["Sn", 0.835, 0.2606, 0.7566], ["O", 0.3116, 0.6043, 0.8739], ["Sn", 0.1164, 0.503, 0.8877], ["O", 0.4932, 0.6883, 0.9244], ["O", 0.0551, 0.6051, 0.7869], ["O", 0.3488, 0.7078, 0.6065], ["Sn", 0.456, 0.3511, 0.6321], ["O", 0.3203, 0.0256, 0.858], ["Si", 0.6363, 0.5197, 0.6882], ["Sn", 0.7443, 0.7835, 0.8591], ["Sn", 0.7095, 0.5622, 0.9405], ["O", 0.1852, 0.1193, 0.8977], ["O", 0.1913, 0.9503, 0.6411], ["O", 0.5253, 0.5178, 0.6067], ["Sn", 0.3452, 0.2461, 0.7118], ["O", 0.9532, 0.9938, 0.801], ["O", 0.0541, 0.9623, 0.601], ["Sn", 0.8519, 0.3695, 0.9384], ["O", 0.0381, 0.1011, 0.744], ["O", 0.4679, 0.9313, 0.6609], ["O", 0.0026, 0.4757, 0.9641], ["O", 0.8497, 0.5364, 0.9177], ["Si", 0.6022, 0.1867, 0.6265], ["Sn", 0.3847, 0.9932, 0.8238], ["O", 0.1671, 0.6373, 0.9191], ["O", 0.9412, 0.3536, 0.9051], ["O", 0.4906, 0.1907, 0.6485], ["O", 0.196, 0.3627, 0.6037], ["O", 0.3935, 0.3133, 0.865], ["O", 0.5397, 0.0365, 0.6085], ["O", 0.6061, 0.3046, 0.6056], ["O", 0.3416, 0.8033, 0.8179], ["O", 0.573, 0.1547, 0.8204], ["Si", 0.3903, 0.5507, 0.9439], ["O", 0.7528, 0.2371, 0.6398], ["O", 0.8396, 0.985, 0.8692], ["O", 0.5621, 0.4201, 0.9155], ["O", 0.2462, 0.3537, 0.7307], ["Sn", 0.4481, 0.079, 0.9352], ["O", 0.0171, 0.556, 0.8614], ["O", 0.841, 0.6945, 0.9664], ["Si", 0.8304, 0.8301, 0.798], ["O", 0.7449, 0.0612, 0.7614], ["Sn", 0.8599, 0.5554, 0.7876], ["Sn", 0.0049, 0.7486, 0.632], ["O", 0.322, 0.6428, 0.9606], ["O", 0.6159, 0.5062, 0.6546], ["O", 0.5032, 0.527, 0.9622], ["Sn", 0.8555, 0.5515, 0.8772], ["O", 0.1021, 0.1465, 0.6385], ["O", 0.6814, 0.369, 0.8724], ["O", 0.4772, 0.7229, 0.7193], ["O", 0.5283, 0.1064, 0.9708], ["O", 0.7348, 0.4589, 0.6965], ["O", 0.7074, 0.6791, 0.6975], ["O", 0.295, 0.5889, 0.7646], ["O", 0.0956, 0.7238, 0.6004], ["O", 0.2262, 0.8402, 0.6965], ["O", 0.9275, 0.429, 0.6053], ["O", 0.8864, 0.7325, 0.8658], ["O", 0.8219, 0.3336, 0.793], ["Si", 0.5878, 0.3084, 0.8992], ["O", 0.5968, 0.2074, 0.7672], ["Si", 0.1282, 0.2604, 0.7555], ["O", 0.394, 0.8849, 0.9271], ["O", 0.7069, 0.3931, 0.9623], ["Si", 0.6563, 0.8022, 0.9333], ["Si", 0.1633, 0.0609, 0.6237], ["O", 0.2087, 0.8083, 0.964], ["Sn", 0.1514, 0.105, 0.8075], ["O", 0.0329, 0.3369, 0.6446], ["Si", 0.8466, 0.4887, 0.7204], ["Sn", 0.4192, 0.0688, 0.7486], ["Sn", 0.8351, 0.9703, 0.7435], ["Si", 0.8844, 0.0772, 0.9426], ["O", 0.3135, 0.1779, 0.608], ["O", 0.3151, 0.1478, 0.9553], ["O", 0.5823, 0.6085, 0.8687], ["O", 0.3687, 0.8858, 0.7606], ["Sn", 0.692, 0.6896, 0.6285], ["O", 0.3186, 0.1724, 0.7489], ["O", 0.7511, 0.9688, 0.9245], ["O", 0.7772, 0.8073, 0.7665], ["O", 0.8969, 0.7316, 0.8037], ["O", 0.038, 0.3368, 0.7572], ["O", 0.6684, 0.427, 0.8042], ["Sn", 0.3872, 0.4808, 0.8775], ["Si", 0.9038, 0.2974, 0.6234], ["Sn", 0.2951, 0.5596, 0.7257], ["O", 0.0559, 0.6528, 0.6599], ["O", 0.226, 0.3629, 0.9637], ["Sn", 0.2031, 0.2217, 0.9358], ["O", 0.1529, 0.1132, 0.8485], ["O", 0.6473, 0.2283, 0.9196], ["Sn", 0.2529, 0.7191, 0.7827], ["O", 0.8772, 0.1671, 0.6041], ["O", 0.8685, 0.7897, 0.6498], ["O", 0.9871, 0.0425, 0.9618], ["O", 0.656, 0.8292, 0.6061], ["O", 0.428, 0.1646, 0.8983], ["Si", 0.3003, 0.1472, 0.8722], ["O", 0.4836, 0.4367, 0.7021], ["Si", 0.1194, 0.6762, 0.6901], ["O", 0.7988, 0.5161, 0.7497], ["O", 0.7388, 0.7319, 0.9198], ["O", 0.7768, 0.9663, 0.7061], ["Si", 0.161, 0.3139, 0.6347]]}, "structure_after_r2scan": {"lattice_angstrom": [[9.567, 5.524, 0.0], [-9.567, 5.524, 0.0], [0.0, 0.0, 49.342]], "sites_fractional": [["Ga", 0.9989, 0.5002, 0.5715], ["Ga", 0.1576, 0.8215, 0.5692], ["Ga", 0.0033, 0.9958, 0.5672], ["Ga", 0.1679, 0.3374, 0.5677], ["Ga", 0.3348, 0.6711, 0.5701], ["Ga", 0.33, 0.1677, 0.5686], ["Ga", 0.5014, 0.5042, 0.5685], ["Ga", 0.668, 0.8358, 0.568], ["Ga", 0.5049, 0.0066, 0.5688], ["Ga", 0.6666, 0.3363, 0.5691], ["Ga", 0.8351, 0.6662, 0.5675], ["Ga", 0.8422, 0.1694, 0.5684], ["N", 0.1669, 0.6603, 0.5553], ["N", 0.3311, 0.9981, 0.5582], ["N", 0.1666, 0.168, 0.5553], ["N", 0.3377, 0.5062, 0.5559], ["N", 0.5029, 0.8401, 0.5561], ["N", 0.4975, 0.3338, 0.5561], ["N", 0.6676, 0.6689, 0.5555], ["N", 0.8367, 0.9991, 0.5558], ["N", 0.6712, 0.1709, 0.5564], ["N", 0.8323, 0.4985, 0.5559], ["N", 0.999, 0.8293, 0.5537], ["N", 0.0031, 0.3372, 0.555], ["Ga", 0.1662, 0.6645, 0.5165], ["Ga", 0.3324, 0.999, 0.5169], ["Ga", 0.1665, 0.1673, 0.5159], ["Ga", 0.334, 0.5015, 0.5164], ["Ga", 0.4998, 0.8337, 0.5163], ["Ga", 0.4998, 0.3338, 0.5163], ["Ga", 0.667, 0.667, 0.516], ["Ga", 0.8339, 1.0, 0.5161], ["Ga", 0.6678, 0.1677, 0.5164], ["Ga", 0.8341, 0.4997, 0.5164], ["Ga", 0.9998, 0.8324, 0.5153], ["Ga", 0.0007, 0.3349, 0.5162], ["N", 0.0, 0.5, 0.503], ["N", 0.1667, 0.8333, 0.503], ["N", 0.0, 0.0, 0.503], ["N", 0.1667, 0.3333, 0.503], ["N", 0.3333, 0.6667, 0.503], ["N", 0.3333, 0.1667, 0.503], ["N", 0.5, 0.5, 0.503], ["N", 0.6667, 0.8333, 0.503], ["N", 0.5, 0.0, 0.503], ["N", 0.6667, 0.3333, 0.503], ["N", 0.8333, 0.6667, 0.503], ["N", 0.8333, 0.1667, 0.503], ["Ga", 0.0, 0.5, 0.4634], ["Ga", 0.1667, 0.8333, 0.4634], ["Ga", 0.0, 0.0, 0.4634], ["Ga", 0.1667, 0.3333, 0.4634], ["Ga", 0.3333, 0.6667, 0.4634], ["Ga", 0.3333, 0.1667, 0.4634], ["Ga", 0.5, 0.5, 0.4634], ["Ga", 0.6667, 0.8333, 0.4634], ["Ga", 0.5, 0.0, 0.4634], ["Ga", 0.6667, 0.3333, 0.4634], ["Ga", 0.8333, 0.6667, 0.4634], ["Ga", 0.8333, 0.1667, 0.4634], ["N", 0.1667, 0.6667, 0.4504], ["N", 0.3333, 1.0, 0.4504], ["N", 0.1667, 0.1667, 0.4504], ["N", 0.3333, 0.5, 0.4504], ["N", 0.5, 0.8333, 0.4504], ["N", 0.5, 0.3333, 0.4504], ["N", 0.6667, 0.6667, 0.4504], ["N", 0.8333, 1.0, 0.4504], ["N", 0.6667, 0.1667, 0.4504], ["N", 0.8333, 0.5, 0.4504], ["N", 0.0, 0.8333, 0.4504], ["N", 1.0, 0.3333, 0.4504], ["Ga", 0.1667, 0.6667, 0.4107], ["Ga", 0.3333, 1.0, 0.4107], ["Ga", 0.1667, 0.1667, 0.4107], ["Ga", 0.3333, 0.5, 0.4107], ["Ga", 0.5, 0.8333, 0.4107], ["Ga", 0.5, 0.3333, 0.4107], ["Ga", 0.6667, 0.6667, 0.4107], ["Ga", 0.8333, 1.0, 0.4107], ["Ga", 0.6667, 0.1667, 0.4107], ["Ga", 0.8333, 0.5, 0.4107], ["Ga", 0.0, 0.8333, 0.4107], ["Ga", 1.0, 0.3333, 0.4107], ["N", 0.0, 0.5, 0.3978], ["N", 0.1667, 0.8333, 0.3978], ["N", 0.0, 0.0, 0.3978], ["N", 0.1667, 0.3333, 0.3978], ["N", 0.3333, 0.6667, 0.3978], ["N", 0.3333, 0.1667, 0.3978], ["N", 0.5, 0.5, 0.3978], ["N", 0.6667, 0.8333, 0.3978], ["N", 0.5, 0.0, 0.3978], ["N", 0.6667, 0.3333, 0.3978], ["N", 0.8333, 0.6667, 0.3978], ["N", 0.8333, 0.1667, 0.3978], ["Ga", 0.0, 0.5, 0.3581], ["Ga", 0.1667, 0.8333, 0.3581], ["Ga", 0.0, 0.0, 0.3581], ["Ga", 0.1667, 0.3333, 0.3581], ["Ga", 0.3333, 0.6667, 0.3581], ["Ga", 0.3333, 0.1667, 0.3581], ["Ga", 0.5, 0.5, 0.3581], ["Ga", 0.6667, 0.8333, 0.3581], ["Ga", 0.5, 0.0, 0.3581], ["Ga", 0.6667, 0.3333, 0.3581], ["Ga", 0.8333, 0.6667, 0.3581], ["Ga", 0.8333, 0.1667, 0.3581], ["N", 0.1667, 0.6667, 0.3451], ["N", 0.3333, 1.0, 0.3451], ["N", 0.1667, 0.1667, 0.3451], ["N", 0.3333, 0.5, 0.3451], ["N", 0.5, 0.8333, 0.3451], ["N", 0.5, 0.3333, 0.3451], ["N", 0.6667, 0.6667, 0.3451], ["N", 0.8333, 1.0, 0.3451], ["N", 0.6667, 0.1667, 0.3451], ["N", 0.8333, 0.5, 0.3451], ["N", 0.0, 0.8333, 0.3451], ["N", 1.0, 0.3333, 0.3451], ["H", 0.3333, 1.0, 0.3244], ["H", 0.1667, 0.1667, 0.3244], ["H", 0.3333, 0.5, 0.3244], ["H", 0.5, 0.8333, 0.3244], ["H", 0.6667, 0.6667, 0.3244], ["H", 0.6667, 0.1667, 0.3244], ["H", 0.8333, 0.5, 0.3244], ["H", 0.0, 0.8333, 0.3244], ["H", 1.0, 0.3333, 0.3244], ["Ga", 0.9955, 0.4955, 0.9999], ["Ga", 0.1668, 0.8255, 0.9985], ["Ga", 0.9957, 0.9994, 0.9987], ["Ga", 0.17, 0.337, 0.0008], ["Ga", 0.3302, 0.6657, 0.0008], ["Ga", 0.331, 0.1606, 0.9974], ["Ga", 0.4997, 0.5005, 0.0011], ["Ga", 0.6613, 0.827, 0.001], ["Ga", 0.5017, 0.006, 0.0017], ["Ga", 0.6673, 0.3359, 0.9992], ["Ga", 0.8342, 0.6669, 0.0018], ["Ga", 0.8331, 0.1684, 0.9998], ["N", 0.1633, 0.6609, 0.0134], ["N", 0.328, 0.997, 0.0126], ["N", 0.1665, 0.1652, 0.0112], ["N", 0.3351, 0.5031, 0.0137], ["N", 0.4959, 0.8346, 0.0128], ["N", 0.4953, 0.3288, 0.0114], ["N", 0.6639, 0.664, 0.0145], ["N", 0.8297, 0.9981, 0.012], ["N", 0.673, 0.1733, 0.0138], ["N", 0.8333, 0.5, 0.0141], ["N", 0.0059, 0.8386, 0.0119], ["N", 0.0012, 0.3296, 0.0131], ["Ga", 0.1658, 0.6659, 0.0526], ["Ga", 0.3317, 0.9996, 0.0522], ["Ga", 0.1671, 0.1661, 0.0518], ["Ga", 0.3338, 0.5008, 0.0531], ["Ga", 0.4991, 0.8335, 0.0527], ["Ga", 0.4994, 0.3321, 0.0519], ["Ga", 0.6663, 0.6661, 0.0533], ["Ga", 0.8331, 0.0001, 0.0523], ["Ga", 0.6684, 0.1685, 0.0529], ["Ga", 0.8335, 0.4998, 0.0529], ["Ga", 0.0017, 0.8346, 0.052], ["Ga", 1.0, 0.333, 0.0525], ["N", 0.0, 0.5, 0.0656], ["N", 0.1667, 0.8333, 0.0656], ["N", 0.0, 0.0, 0.0656], ["N", 0.1667, 0.3333, 0.0656], ["N", 0.3333, 0.6667, 0.0656], ["N", 0.3333, 0.1667, 0.0656], ["N", 0.5, 0.5, 0.0656], ["N", 0.6667, 0.8333, 0.0656], ["N", 0.5, 0.0, 0.0656], ["N", 0.6667, 0.3333, 0.0656], ["N", 0.8333, 0.6667, 0.0656], ["N", 0.8333, 0.1667, 0.0656], ["Ga", 0.0, 0.5, 0.1053], ["Ga", 0.1667, 0.8333, 0.1053], ["Ga", 0.0, 0.0, 0.1053], ["Ga", 0.1667, 0.3333, 0.1053], ["Ga", 0.3333, 0.6667, 0.1053], ["Ga", 0.3333, 0.1667, 0.1053], ["Ga", 0.5, 0.5, 0.1053], ["Ga", 0.6667, 0.8333, 0.1053], ["Ga", 0.5, 0.0, 0.1053], ["Ga", 0.6667, 0.3333, 0.1053], ["Ga", 0.8333, 0.6667, 0.1053], ["Ga", 0.8333, 0.1667, 0.1053], ["N", 0.1667, 0.6667, 0.1182], ["N", 0.3333, 1.0, 0.1182], ["N", 0.1667, 0.1667, 0.1182], ["N", 0.3333, 0.5, 0.1182], ["N", 0.5, 0.8333, 0.1182], ["N", 0.5, 0.3333, 0.1182], ["N", 0.6667, 0.6667, 0.1182], ["N", 0.8333, 1.0, 0.1182], ["N", 0.6667, 0.1667, 0.1182], ["N", 0.8333, 0.5, 0.1182], ["N", 0.0, 0.8333, 0.1182], ["N", 1.0, 0.3333, 0.1182], ["Ga", 0.1667, 0.6667, 0.1579], ["Ga", 0.3333, 1.0, 0.1579], ["Ga", 0.1667, 0.1667, 0.1579], ["Ga", 0.3333, 0.5, 0.1579], ["Ga", 0.5, 0.8333, 0.1579], ["Ga", 0.5, 0.3333, 0.1579], ["Ga", 0.6667, 0.6667, 0.1579], ["Ga", 0.8333, 1.0, 0.1579], ["Ga", 0.6667, 0.1667, 0.1579], ["Ga", 0.8333, 0.5, 0.1579], ["Ga", 0.0, 0.8333, 0.1579], ["Ga", 1.0, 0.3333, 0.1579], ["N", 0.0, 0.5, 0.1709], ["N", 0.1667, 0.8333, 0.1709], ["N", 0.0, 0.0, 0.1709], ["N", 0.1667, 0.3333, 0.1709], ["N", 0.3333, 0.6667, 0.1709], ["N", 0.3333, 0.1667, 0.1709], ["N", 0.5, 0.5, 0.1709], ["N", 0.6667, 0.8333, 0.1709], ["N", 0.5, 0.0, 0.1709], ["N", 0.6667, 0.3333, 0.1709], ["N", 0.8333, 0.6667, 0.1709], ["N", 0.8333, 0.1667, 0.1709], ["Ga", 0.0, 0.5, 0.2105], ["Ga", 0.1667, 0.8333, 0.2105], ["Ga", 0.0, 0.0, 0.2105], ["Ga", 0.1667, 0.3333, 0.2105], ["Ga", 0.3333, 0.6667, 0.2105], ["Ga", 0.3333, 0.1667, 0.2105], ["Ga", 0.5, 0.5, 0.2105], ["Ga", 0.6667, 0.8333, 0.2105], ["Ga", 0.5, 0.0, 0.2105], ["Ga", 0.6667, 0.3333, 0.2105], ["Ga", 0.8333, 0.6667, 0.2105], ["Ga", 0.8333, 0.1667, 0.2105], ["N", 0.1667, 0.6667, 0.2235], ["N", 0.3333, 1.0, 0.2235], ["N", 0.1667, 0.1667, 0.2235], ["N", 0.3333, 0.5, 0.2235], ["N", 0.5, 0.8333, 0.2235], ["N", 0.5, 0.3333, 0.2235], ["N", 0.6667, 0.6667, 0.2235], ["N", 0.8333, 1.0, 0.2235], ["N", 0.6667, 0.1667, 0.2235], ["N", 0.8333, 0.5, 0.2235], ["N", 0.0, 0.8333, 0.2235], ["N", 1.0, 0.3333, 0.2235], ["H", 0.3333, 1.0, 0.2442], ["H", 0.1667, 0.1667, 0.2442], ["H", 0.3333, 0.5, 0.2442], ["H", 0.5, 0.8333, 0.2442], ["H", 0.6667, 0.6667, 0.2442], ["H", 0.6667, 0.1667, 0.2442], ["H", 0.8333, 0.5, 0.2442], ["H", 0.0, 0.8333, 0.2442], ["H", 1.0, 0.3333, 0.2442], ["Sn", 0.6314, 0.7906, 0.6919], ["O", 0.4515, 0.1118, 0.7105], ["Si", 0.2584, 0.7325, 0.9406], ["O", 0.7376, 0.7992, 0.8184], ["O", 0.8217, 0.6524, 0.6048], ["Sn", 0.34, 0.0019, 0.6743], ["O", 0.836, 0.3274, 0.7226], ["Sn", 0.0115, 0.1235, 0.8769], ["O", 0.1894, 0.5743, 0.6951], ["O", 0.995, 0.1696, 0.9191], ["O", 0.8349, 0.1753, 0.9603], ["Sn", 0.4982, 0.8434, 0.6282], ["O", 0.5745, 0.7471, 0.6537], ["O", 0.6239, 0.8017, 0.9654], ["O", 0.2035, 0.2785, 0.7855], ["Si", 0.6539, 0.2618, 0.7995], ["O", 0.083, 0.3107, 0.8661], ["O", 0.3127, 0.3819, 0.65], ["O", 0.2551, 0.1247, 0.6816], ["O", 0.2997, 0.0568, 0.799], ["O", 0.301, 0.4076, 0.9199], ["O", 0.9916, 0.61, 0.7137], ["Sn", 0.8369, 0.2493, 0.7572], ["O", 0.315, 0.568, 0.8738], ["Sn", 0.122, 0.4875, 0.8856], ["O", 0.477, 0.6587, 0.9241], ["O", 0.0531, 0.5806, 0.7864], ["O", 0.3493, 0.7048, 0.6066], ["Sn", 0.4552, 0.3477, 0.6316], ["O", 0.3205, 0.0262, 0.8601], ["Si", 0.6382, 0.5134, 0.6877], ["Sn", 0.7675, 0.7684, 0.8564], ["Sn", 0.6999, 0.5612, 0.9416], ["O", 0.1706, 0.111, 0.8984], ["O", 0.1872, 0.9477, 0.6416], ["O", 0.5246, 0.5152, 0.6066], ["Sn", 0.3488, 0.2447, 0.7119], ["O", 0.9779, 0.9934, 0.7996], ["O", 0.0484, 0.9613, 0.6014], ["Sn", 0.8405, 0.3687, 0.9388], ["O", 0.0564, 0.1059, 0.7431], ["O", 0.463, 0.9264, 0.6606], ["O", 0.9934, 0.4717, 0.9639], ["O", 0.838, 0.5355, 0.9196], ["Si", 0.6005, 0.1839, 0.6269], ["Sn", 0.388, 0.9949, 0.8263], ["O", 0.1686, 0.6208, 0.9182], ["O", 0.9236, 0.3721, 0.9025], ["O", 0.4869, 0.1857, 0.6488], ["O", 0.1925, 0.3557, 0.6037], ["O", 0.3891, 0.3126, 0.8681], ["O", 0.5416, 0.0347, 0.6088], ["O", 0.6027, 0.3006, 0.6059], ["O", 0.3427, 0.8084, 0.8164], ["O", 0.5812, 0.1471, 0.8233], ["Si", 0.3662, 0.5242, 0.9464], ["O", 0.7518, 0.2378, 0.6402], ["O", 0.8367, 0.9574, 0.8711], ["O", 0.5548, 0.4292, 0.9125], ["O", 0.2538, 0.36, 0.7304], ["Sn", 0.437, 0.0681, 0.9355], ["O", 0.0328, 0.5565, 0.8602], ["O", 0.8339, 0.6976, 0.9666], ["Si", 0.8561, 0.8307, 0.796], ["O", 0.7569, 0.0504, 0.7605], ["Sn", 0.8613, 0.5425, 0.788], ["Sn", 0.0026, 0.7457, 0.632], ["O", 0.3155, 0.636, 0.9611], ["O", 0.6184, 0.502, 0.6542], ["O", 0.4932, 0.5116, 0.9627], ["Sn", 0.8665, 0.5233, 0.8795], ["O", 0.1002, 0.1434, 0.6394], ["O", 0.6744, 0.3613, 0.8727], ["O", 0.4818, 0.7237, 0.7178], ["O", 0.5294, 0.0901, 0.9691], ["O", 0.7304, 0.4471, 0.6971], ["O", 0.7124, 0.6722, 0.6977], ["O", 0.3044, 0.5966, 0.7636], ["O", 0.103, 0.7306, 0.6014], ["O", 0.2169, 0.8321, 0.6956], ["O", 0.9287, 0.4296, 0.6054], ["O", 0.8926, 0.7029, 0.8665], ["O", 0.8231, 0.3182, 0.7937], ["Si", 0.5757, 0.3042, 0.8988], ["O", 0.5939, 0.1835, 0.7698], ["Si", 0.1388, 0.2655, 0.755], ["O", 0.3852, 0.8747, 0.926], ["O", 0.6943, 0.3917, 0.963], ["Si", 0.639, 0.7897, 0.9336], ["Si", 0.1597, 0.0579, 0.6239], ["O", 0.1994, 0.799, 0.9628], ["Sn", 0.1699, 0.1224, 0.8081], ["O", 0.0318, 0.3346, 0.6447], ["Si", 0.842, 0.4773, 0.721], ["Sn", 0.4142, 0.0661, 0.7499], ["Sn", 0.8554, 0.9705, 0.7416], ["Si", 0.8747, 0.0761, 0.942], ["O", 0.3098, 0.1736, 0.6081], ["O", 0.3054, 0.1398, 0.9563], ["O", 0.5862, 0.6171, 0.8634], ["O", 0.3163, 0.869, 0.7566], ["Sn", 0.691, 0.686, 0.6279], ["O", 0.3343, 0.1884, 0.7501], ["O", 0.7369, 0.9596, 0.9262], ["O", 0.8032, 0.8093, 0.7645], ["O", 0.9184, 0.7284, 0.8019], ["O", 0.0403, 0.3329, 0.7563], ["O", 0.6721, 0.4151, 0.8049], ["Sn", 0.4336, 0.4961, 0.8859], ["Si", 0.9025, 0.2972, 0.6236], ["Sn", 0.2989, 0.5636, 0.7247], ["O", 0.0416, 0.641, 0.6602], ["O", 0.2217, 0.3639, 0.9641], ["Sn", 0.1835, 0.2051, 0.9371], ["O", 0.1557, 0.1134, 0.849], ["O", 0.6366, 0.2313, 0.9205], ["Sn", 0.2478, 0.7144, 0.7824], ["O", 0.873, 0.166, 0.6044], ["O", 0.8653, 0.7871, 0.6498], ["O", 0.9879, 0.0482, 0.9606], ["O", 0.6552, 0.8264, 0.6061], ["O", 0.4153, 0.1611, 0.9008], ["Si", 0.2923, 0.1459, 0.8734], ["O", 0.484, 0.4331, 0.7009], ["Si", 0.1114, 0.6679, 0.6899], ["O", 0.7949, 0.5057, 0.7505], ["O", 0.7267, 0.7259, 0.9199], ["O", 0.788, 0.9633, 0.705], ["Si", 0.1593, 0.3104, 0.6348]]}, "definitions": "The barrier for holes is the channel's valence edge less the insulator's, and that for electrons is the insulator's conduction edge less the channel's. By our own rule, the glass's valence edge passes over one filled level for every 20 anions, which in oxides usually puts it 0.2 to 0.7 eV under the highest, and with nitrogen can put it further. Its conduction edge passes over up to as many empty levels that are spread over fewer than ten atoms.", "run_times": ["r²SCAN and HSE06 on the channel's crystal (4 atoms): 11 s on 16 vCPUs (Intel Xeon).", "melt, quench and vibrations of the glass with PET-MAD, 6 runs (111 atoms): 2,092 to 2,720 s each on 4 vCPUs (AMD EPYC).", "r²SCAN relaxation of the glass in the DFT code, 6 runs (111 atoms): 182 to 500 s each on 16 vCPUs (AMD EPYC, Intel Xeon).", "levels of the glass in the DFT code, once with HSE06 and twice with dielectric-dependent PBE0, 6 runs (111 atoms): 338 to 710 s each on 16 vCPUs (AMD EPYC, Intel Xeon).", "melt and quench of the insulator on the channel with PET-MAD, 10 runs (297 atoms): 666 to 2,923 s each on 16 vCPUs (AMD EPYC, Intel Xeon).", "r²SCAN relaxation of the stack in the DFT code, 10 runs (387 atoms): 395 to 970 s each on 16 vCPUs (AMD EPYC, Intel Xeon)."]}